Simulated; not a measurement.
{"formula": "Al4Sb3As", "space_group": "P-43m", "property": "a dopant's or impurity's charge states, levels and formation energy", "of": {"defect": "interstitial Ag"}, "series": ["Guests between the atoms in Al4Sb3As (P-43m)", "Ag between the atoms in different crystals"], "results": {"r²SCAN+rVV10": {"method": {"name": "r²SCAN+rVV10 supercell at one k-point, searched from several starting structures in PBEsol, corrected for its size, and set against HSE06's band edges, with the energies of the states that are stable or nearly so from a larger supercell of 96 atoms at four k-points", "program": "VASP 6.6.1 for the supercells and the alignment of the band edges, and our DFT code for the host's permittivities, gap in HSE06 and competing phases, with our own scripts for the search, the relaxations and the size correction", "known_error": "As it's run here, against 10 measured levels of interstitials (all in Si or Ge), this method was 0.08 eV off on average, or 7% of the gap (18% at worst), where guessing mid-gap is 27% off. Any that it didn't find in the gap (2) count as at its edge. That passed our mark. As it's run here, against 33 measured levels of 4d and 5d metals on a site (21 in Si or Ge), this method was 0.18 eV off on average, or 14% of the gap (35% at worst), and mostly too high, where guessing mid-gap is 26% off. Any that it didn't find in the gap (5) count as at its edge. That passed our mark. The tests of the method as it's run here weren't blind: the calculation, and our rules for which values count, were refined after results on those cases had been seen, though nothing was fitted to them. Formation energies were checked only for 8 interstitial 3d metals in Si, and were 0.43 eV (16%) from measured ones on average, and mostly too low.", "formation_energies": "They are VASP's, all lowered by 0.01 eV, which is our DFT code's difference from it on single points at a charge of +1, each with its own elements. That is because VASP's PAW files here are lighter."}, "values": {"host_band_gap_in_HSE06_eV": 1.42, "stable_charges": [1, 0], "transition_levels": [{"charges": "+1/0", "rests_on": "a hydrogen-like model with r²SCAN's band mass", "above_valence_band_eV": 1.4, "below_conduction_band_eV": 0.02, "kind": "shallow donor"}], "formation_energy_with_fermi_level_at_valence_band_top_eV": {"+2": 1.08, "+1": 0.41, "0": 1.81}, "formation_energy_with_fermi_level_in_mid_gap_eV": 1.12, "growth_for_these_energies": {"favours_the_defect": "most", "chemical_potentials_from_elements_at_0_K_eV": {"Ag": 0.0}, "in_equilibrium_with": ["elemental Ag"]}}, "bader_charges": {"method": "Bader's partition of r²SCAN+rVV10's density in our DFT code, on VASP's structures and spins, in units of e. They are usually much smaller than formal charges.", "by_the_cell's_charge": {"+1": {"guest": -0.04, "nearest_neighbours": [{"element": "Al", "count": 4, "mean_charge": 1.89, "in_the_perfect_crystal": 1.91}, {"element": "Sb", "count": 6, "mean_charge": -1.75, "in_the_perfect_crystal": -1.87}]}}}, "second_code": {"method": "Our DFT code repeated the stable states in r²SCAN+rVV10 as single points on VASP's structures and spins, with its own PAW files and its own energies of the elements. It then searched each for a lower electronic state, with the spin free and the atoms held. The structures, the band edges, any change in a larger supercell and any hydrogen-like estimate are taken from the first calculation, so those aren't checked.", "formation_energy_from_the_elements_in_mid_gap": {"VASP_eV": 1.12, "dft_eV": 1.12, "difference_as_percent": -0.6}, "search_by_charge": {"+1": "It found no state more than 0.05 eV lower."}}}, "HSE06": {"method": {"name": "HSE06 supercell at one k-point, with the atoms relaxed from where r²SCAN+rVV10 left them after a search in PBEsol, and corrected for its size, with r²SCAN+rVV10's changes of energy in a larger supercell of 96 atoms at four k-points", "program": "Our DFT code, after the semilocal runs in VASP 6.6.1, with our own scripts for the search, the relaxations and the size correction", "known_error": "As it's run here, against 9 measured levels of interstitials (all in Si or Ge), this method was 0.13 eV off on average, or 12% of the gap (28% at worst), where guessing mid-gap is 26% off. Any that it didn't find in the gap (2) count as at its edge. That missed our pass mark, since it lacked over a fifth of the levels. It gave no value for 1 more. As it's run here, against 33 measured levels of 4d and 5d metals on a site (21 in Si or Ge), this method was 0.12 eV off on average, or 10% of the gap (32% at worst), and mostly too high, where guessing mid-gap is 26% off. Any that it didn't find in the gap (6) count as at its edge. That passed our mark. The tests of the method as it's run here weren't blind: the calculation, and our rules for which values count, were refined after results on those cases had been seen, though nothing was fitted to them."}, "values": {"host_band_gap_eV": 1.42, "stable_charges": [1, 0], "transition_levels": [{"charges": "+1/0", "above_valence_band_eV": 1.39, "below_conduction_band_eV": 0.03, "doubt": "One of its states may have a widely spread carrier, so it is less sure"}]}}, "DD-RSH-CAM": {"method": {"name": "DD-RSH-CAM supercell at one k-point, with the atoms relaxed from where r²SCAN+rVV10 left them after a search in PBEsol, and corrected for its size, with r²SCAN+rVV10's changes of energy in a larger supercell of 96 atoms at four k-points", "program": "Our DFT code, after the semilocal runs in VASP 6.6.1, with our own scripts for the search, the relaxations and the size correction", "known_error": "As it's run here, against 9 measured levels of interstitials (all in Si or Ge), this method was 0.23 eV off on average, or 20% of the gap (54% at worst), and mostly too high, where guessing mid-gap is 26% off. Any that it didn't find in the gap (2) count as at its edge. That missed our pass mark, since it lacked over a fifth of the levels. It gave no value for 1 more. As it's run here, against 31 measured levels of 4d and 5d metals on a site (21 in Si or Ge), this method was 0.17 eV off on average, or 13% of the gap (32% at worst), and mostly too high, where guessing mid-gap is 25% off. Any that it didn't find in the gap (6) count as at its edge. That passed our mark. It gave no value for 2 more. The tests of the method as it's run here weren't blind: the calculation, and our rules for which values count, were refined after results on those cases had been seen, though nothing was fitted to them."}, "values": {"host_band_gap_eV": 1.47, "stable_charges": [1, 0], "transition_levels": [{"charges": "+1/0", "above_valence_band_eV": 1.4, "below_conduction_band_eV": 0.07, "doubt": "One of its states may have a widely spread carrier, so it is less sure"}]}}}, "agreement": "The functionals r²SCAN+rVV10, HSE06 and DD-RSH-CAM agree that this defect can turn positive (a donor level), and that it is stable at a charge of +1 and 0. A level counts here however deep it is, and needn't dope the crystal. The one level that can be compared is (+1/0): r²SCAN+rVV10, HSE06 and DD-RSH-CAM put it 99%, 98% and 95% of the way up their gaps, and differ by 4% of the gap. In r²SCAN+rVV10 it is taken as shallow, with a hydrogen-like model's depth. These results aren't independent: the hybrids start from r²SCAN+rVV10's structures and spins, or from each other's, and try no other charge, and r²SCAN+rVV10 takes HSE06's band edges.", "formation_energy_from_the_elements_in_mid_gap": {"about": "The guest comes from its element at 0 K, and any atom that it replaces returns to its own, so no compound limits their chemical potentials. The Fermi level is in the middle of HSE06's gap, and each method has its own lowest charge there. The elements have r²SCAN's structures and magnetic orders in each method, but for weak moments and moves worth under 0.05 eV, and any change that r²SCAN found in a larger supercell is added in each. Unless it's noted otherwise, the r²SCAN and rev-vdW-DF2 values are VASP's, shifted by our DFT code's difference from it on single points in r²SCAN. The HSE06 value comes from the same code and supercells as its levels, with no dispersion forces. The rev-vdW-DF2 value comes from single points in VASP on r²SCAN's structures and spins, at each charge within 0.5 eV of the lowest in r²SCAN. HSE06's and rev-vdW-DF2's formation energies haven't been checked against measurements.", "r²SCAN+rVV10": {"program": "VASP, shifted towards our DFT code", "charge": 1, "energy_eV": 1.12}, "HSE06": {"program": "our DFT code", "charge": 1, "energy_eV": 1.06, "by_charge_with_fermi_level_at_valence_band_top_eV": {"+1": 0.34, "0": 1.73}}, "rev-vdW-DF2": {"program": "VASP, shifted towards our DFT code", "charge": 1, "energy_eV": 1.1}, "agreement": {"on_the_sign": "they agree", "spread_eV": 0.06, "spread_as_percent_of_the_mean_size": 5}}, "explaining_quantities": {"about": "These are for the first supercell, and the charges that came out stable, except those whose energy is only an estimate. Each functional relaxes from the last one's structure, and stops once it's predicted to gain under 8 meV more (16 in r²SCAN, after its first step), so distances may be a few hundredths of an Å off its own minimum, or still the last one's. One k-point can split bonds that should be equal, by as much as 6% for a soft centre in a narrow gap, and so a splitting of that size doesn't show a real distortion. A guest's move off its site may be false too. Orbitals are Kohn–Sham ones at the supercell's one k-point, which misses the band edges, and count from that functional's own valence-band top with no correction for the cell's charge, so they aren't transition levels. The nearest atoms needn't all be bonded.", "host_band_edges_on_r²SCAN+rVV10's_structure_with_the_mean_potentials_aligned": {"r²SCAN+rVV10": {"valence_band_top_eV": 0.0, "conduction_band_bottom_eV": 1.13}, "HSE06": {"valence_band_top_eV": -0.26, "conduction_band_bottom_eV": 1.17}}, "host_static_permittivity_in_r²SCAN_principal_values": [11.3, 11.3, 11.3], "r²SCAN+rVV10": {"moments_and_shares": "within VASP's atomic spheres", "by_charge": {"+1": {"no_atom_moved_in_this_functional": true, "nearest_atoms_Å": {"Al": [2.77, 2.78, 2.79, 2.8], "Sb": [3.04, 3.04, 3.04, 3.05, 3.06, 3.06]}, "largest_move_of_a_host_atom_Å": 0.08, "the_cell's_moment_μB": 0, "highest_filled_orbital": {"eV": -0.4, "percent_on_the_guest": 13}, "lowest_empty_orbital": {"eV": 1.22, "percent_on_the_guest": 30}}}}, "HSE06": {"moments_and_shares": "Hirshfeld's and Voronoi's, in our DFT code", "by_charge": {"+1": {"nearest_atoms_Å": {"Al": [2.78, 2.79, 2.8, 2.8], "Sb": [3.04, 3.05, 3.05, 3.06, 3.06, 3.06]}, "largest_move_of_a_host_atom_Å": 0.09, "the_cell's_moment_μB": 0, "highest_filled_orbital": {"eV": -0.45, "percent_on_the_guest": 5}, "lowest_empty_orbital": {"eV": 1.58, "percent_on_the_guest": 14}}, "0": {"no_atom_moved_in_this_functional": true, "nearest_atoms_Å": {"Al": [2.78, 2.78, 2.79, 2.79], "Sb": [3.03, 3.03, 3.04, 3.04, 3.04, 3.06]}, "largest_move_of_a_host_atom_Å": 0.08, "the_cell's_moment_μB": 1, "moment_on_the_guest_μB": 0.13, "highest_filled_orbital": {"eV": 1.32, "percent_on_the_guest": 14}, "lowest_empty_orbital": {"eV": 1.67, "percent_on_the_guest": 12}}}}, "DD-RSH-CAM": {"moments_and_shares": "Hirshfeld's and Voronoi's, in our DFT code", "by_charge": {"+1": {"nearest_atoms_Å": {"Al": [2.78, 2.79, 2.8, 2.8], "Sb": [3.05, 3.05, 3.06, 3.06, 3.07, 3.07]}, "largest_move_of_a_host_atom_Å": 0.09, "the_cell's_moment_μB": 0, "highest_filled_orbital": {"eV": -0.48, "percent_on_the_guest": 4}, "lowest_empty_orbital": {"eV": 1.66, "percent_on_the_guest": 13}}, "0": {"nearest_atoms_Å": {"Al": [2.8, 2.8, 2.8, 2.8], "Sb": [3.04, 3.04, 3.04, 3.04, 3.05, 3.06]}, "largest_move_of_a_host_atom_Å": 0.09, "the_cell's_moment_μB": 1, "moment_on_the_guest_μB": 0.12, "highest_filled_orbital": {"eV": 1.27, "percent_on_the_guest": 13}, "lowest_empty_orbital": {"eV": 1.74, "percent_on_the_guest": 12}}}}}, "structure": {"host": {"relaxed_in": "r²SCAN+rVV10", "relaxed_by": "our DFT code", "cell": {"a": 6.035}, "sites": [["Al", "4e", 0.2401, 0.2401, 0.2401], ["Sb", "3c", 0, 0.5, 0.5], ["As", "1a", 0, 0, 0]], "starting_structure": "an ordered model of a disordered alloy, made by putting other elements into a structure from the Materials Project or the Crystallography Open Database and relaxing it with the learned potential PET-OMat"}, "defect_in_r²SCAN+rVV10": {"supercell_vectors_Å": [[-6.035, -6.035, 6.035], [-6.035, 6.035, 6.035], [-6.035, 0.0, -12.07]], "the_16_nearest_atoms_from_the_guest_by_charge_Å": {"+1": [["Al", 1.6, 1.61, -1.59], ["Al", -1.62, -1.6, -1.6], ["Al", 1.61, -1.6, 1.63], ["Al", -1.62, 1.61, 1.62], ["Sb", -0.01, -3.04, 0.01], ["Sb", -0.01, 0.01, -3.04], ["Sb", 3.04, 0.01, 0.02], ["Sb", -0.01, 3.05, 0.01], ["Sb", -0.01, 0.01, 3.06], ["Sb", -3.06, 0.01, 0.01], ["Al", 1.57, -1.57, -4.47], ["Al", 4.48, -1.57, -1.56], ["Al", 1.57, -4.47, -1.57], ["Al", -1.6, 1.6, -4.46], ["Al", -1.59, -4.47, 1.59], ["Al", -1.6, 4.48, -1.58]]}}}, "notes": {"on all the methods": ["Charges from +3 to −1 were calculated, in a supercell of 48 atoms whose images lie 10.5 Å apart. There, at one mean-value k-point, away from Γ, VASP relaxed 111 defect structures with PBEsol, and then, with r²SCAN+rVV10, the best at each charge that the defect held. A relaxation stops, often at its first step in the second functional, once it is predicted to gain under 4 meV more in the first or 8 meV in the second (16 after its first step), and that gain is counted. One that runs out of steps may have up to 50 meV left. The size correction (after Kumagai and Oba) uses a static permittivity of 11.3. Of the structures in PBEsol, 84 began from random places, at charges of +2, +1, 0 and −1, and eight of these came to no usable end. An earlier best structure at each such charge was also relaxed further in PBEsol, towards a tolerance of 0.2 meV. Where PBEsol left other forms near the best there, the lowest few were relaxed in r²SCAN+rVV10 too. That stage found no clearly lower state that is counted.", "Only its likeliest places and some random ones were calculated, so a lower one may have been missed.", "A guest that takes a host atom's site, and leaves that atom between the others, can count as this defect too, but the search often misses such forms. The values aren't compared with those of the two as separate defects, which may cost less.", "Only the nearest neighbours are listed, so longer bonds may be left out.", "Every value leaves out spin–orbit coupling, which in r²SCAN+rVV10 narrows the host's gap by 0.18 eV (16%).", "The host was relaxed with its symmetry kept. On a coarser k-mesh that both codes took, VASP's gap with the supercell's PAW files differs from our DFT code's in HSE06 by +0.018 eV (+1.3%), and in DD-RSH-CAM by +0.088 eV (+6.0%). The conduction-band bottom is set by our DFT code's gap, so depths below it from VASP's cells would change by as much against VASP's own.", "DD-RSH-CAM's share of exact exchange comes from the electronic permittivity in r²SCAN, and wasn't made self-consistent. Fitted to the screening in the random-phase approximation on r²SCAN's bands, its inverse range is 1.16 Å⁻¹.", "The search can still miss a lower structure. In 91 settled defects of a random sample, twelve further random starting structures at each charge that they held lowered the least energy at some Fermi level by over 0.1 eV in 11, in r²SCAN's first supercell. The median of those falls was 0.4 eV (17% of the gap), and the largest 1.9 eV. Counting unstable charges too, 27 of 424 states fell by over 0.1 eV. This record's search had one more round than was tested there, and how often that still misses a structure wasn't measured.", "To scale any error here, 0.1 eV is 7% of this crystal's gap in HSE06. The tests and other runs of ours that the methods' notes cite mostly used earlier builds of the programs."], "on r²SCAN+rVV10": ["Aligned by the mean electrostatic potential, HSE06's valence-band top lies 0.26 eV below r²SCAN+rVV10's, and its conduction-band bottom 0.04 eV above r²SCAN+rVV10's, whose gap is 1.13 eV with the supercell's settings. Unless it is said below, a deep level stays put while those edges move, so its depth changes by that edge's shift.", "With r²SCAN+rVV10, VASP also relaxed the states that are stable or nearly so in a larger supercell, of 96 atoms whose images lie 14.8 Å apart, and corrected them likewise. That changed their energies by −0.02 eV at +1, +0.03 eV at 0 and +0.12 eV at −1. In that cell they and the perfect crystal were last relaxed with four k-points in place of one, which by itself changed their energies by up to 0.02 eV, except that a state with a trapped or a widely spread carrier kept one, and takes that change from a state without it. The results include those changes, while the structures are the first cell's. Any other charge takes the change of the nearest one that was repeated. Counting from the valence-band top, the first cell alone gave (+1/0) at 1.37 eV.", "The level (+1/0) is shallow: no deeper state of its electron was found by a search that began in PBEsol, and a hydrogen-like model with a calculated band mass of 0.2 free-electron masses binds it by roughly 0.021 eV.", "At a charge of +1, it has 4 Al at 2.77 to 2.80 Å and 6 Sb at 3.04 to 3.06 Å.", "Where Ag has a partly filled d or f shell, its levels are less sure, since r²SCAN misplaces such a shell.", "With the Fermi level at the valence-band top, the formation energy is 1.99 eV at a charge of +3 and 3.61 eV at −1. By these runs those charges are never stable, and in a larger cell the defect may not keep them.", "At a charge of +2, where it isn't stable, the last carriers may be the band's own, which only so small a cell holds near the defect.", "The chemical potentials rest on energies at 0 K in r²SCAN+rVV10, by our DFT code, of the elements, the host and any competing phases, each relaxed within its symmetry and searched for lower magnetic states in small cells. Those phases were picked from lists of known and predicted crystals by earlier calculations and learned potentials' estimates, so one may have been missed. Unmeasured cells that seem to be only the host with a little of the guest weren't counted."], "on HSE06": ["Our DFT code then relaxed the perfect cell and five of the defect's structures in HSE06, on the same lattice but without dispersion forces. The perfect cell's atoms moved by up to 0.01 Å, which gained 0.00 eV, and the defect's structures were given the same moves beforehand. The valence-band top and the gap of 1.42 eV are HSE06's by our DFT code for the crystal's own cell, whose atoms were relaxed likewise, but on a k-mesh and with its symmetry kept. That hardly changed the gap.", "A carrier is widely spread in the hybrid. Such an electron's level is less sure, and for interstitial 3d metals in Si has come out too shallow.", "At each structure's end our DFT code searched for a lower electronic state, with the net spin free. The atoms were held in that search, so it can miss a state that is lower only once they have moved. For the states that count it found none more than 0.03 eV lower.", "With r²SCAN+rVV10, VASP also relaxed the states that are stable or nearly so in a larger supercell, of 96 atoms whose images lie 14.8 Å apart, and corrected them likewise. That changed their energies by −0.02 eV at +1, +0.03 eV at 0 and +0.12 eV at −1. In that cell they and the perfect crystal were last relaxed with four k-points in place of one, which by itself changed their energies by up to 0.02 eV, except that a state with a trapped or a widely spread carrier kept one, and takes that change from a state without it. HSE06 wasn't run in that cell, and its energies at those charges are given the same changes. Any other charge takes the change of the nearest one that was repeated.", "As the Fermi level rises through the gap, the defect's charge goes from +1 to 0. (+1/0) lies 1.39 eV above the valence-band top and 0.03 eV below the conduction-band bottom. No negative state was found to be stable in the gap (though the crossing (0/−1) lies only 0.32 eV inside the conduction band).", "Counting from the valence-band top, the study from r²SCAN+rVV10's energies, in the same gap, has (+1/0) shallow, about 0.021 eV from the conduction-band bottom by a hydrogen-like model.", "At a charge of +1, it has 4 Al at 2.79 Å and 6 Sb at 3.05 Å. At a charge of 0, with one unpaired electron, it has 4 Al at 2.78 Å and 6 Sb at 3.04 Å.", "The defect's own relaxation in HSE06 gained 0.01 eV at +3, 0.01 eV at +2, 0.00 eV at +1, 0.00 eV at 0 and 0.00 eV at −1. At a charge of 0 a carrier has a wide orbital, which in so small a cell gains up to 0.10 eV too much by exchange with itself, so it may be bound that much less.", "Where Ag has a partly filled d or f shell, its levels are less sure, since its starting structures and spins come from semilocal functionals, and a hybrid too can misplace such a shell."], "on DD-RSH-CAM": ["Our DFT code then relaxed the perfect cell and five of the defect's structures in DD-RSH-CAM, on the same lattice but without dispersion forces. The perfect cell's atoms hardly moved. The valence-band top and the gap of 1.47 eV are DD-RSH-CAM's by our DFT code for the crystal's own cell, whose atoms were relaxed likewise, but on a k-mesh and with its symmetry kept. That hardly changed the gap. DD-RSH-CAM's share of exact exchange falls from 100% at short range to 10% at long range, which is the inverse of the crystal's electronic permittivity, and is half way between at 0.4 Å.", "A carrier is widely spread in the hybrid. Such an electron's level is less sure, and for interstitial 3d metals in Si has come out too shallow.", "At each structure's end our DFT code searched for a lower electronic state, with the net spin free. The atoms were held in that search, so it can miss a state that is lower only once they have moved. For the states that count it found none more than 0.03 eV lower.", "With r²SCAN+rVV10, VASP also relaxed the states that are stable or nearly so in a larger supercell, of 96 atoms whose images lie 14.8 Å apart, and corrected them likewise. That changed their energies by −0.02 eV at +1, +0.03 eV at 0 and +0.12 eV at −1. In that cell they and the perfect crystal were last relaxed with four k-points in place of one, which by itself changed their energies by up to 0.02 eV, except that a state with a trapped or a widely spread carrier kept one, and takes that change from a state without it. DD-RSH-CAM wasn't run in that cell, and its energies at those charges are given the same changes. Any other charge takes the change of the nearest one that was repeated.", "As the Fermi level rises through the gap, the defect's charge goes from +1 to 0. (+1/0) lies 1.40 eV above the valence-band top and 0.07 eV below the conduction-band bottom. No negative state was found to be stable in the gap (though the crossing (0/−1) lies only 0.27 eV inside the conduction band).", "Counting from the valence-band top, the study from r²SCAN+rVV10's energies, in HSE06's gap of 1.4 eV, has (+1/0) shallow, about 0.021 eV from the conduction-band bottom by a hydrogen-like model.", "At a charge of +1, it has 4 Al at 2.80 Å and 6 Sb at 3.06 Å. At a charge of 0, with one unpaired electron, it has 4 Al at 2.80 Å and 6 Sb at 3.05 Å.", "The defect's own relaxation in DD-RSH-CAM gained 0.01 eV at +3, 0.01 eV at +2, 0.01 eV at +1, 0.01 eV at 0 and 0.01 eV at −1. At a charge of 0 a carrier has a wide orbital, which in so small a cell gains up to 0.17 eV too much by exchange with itself, so it may be bound that much less.", "Where Ag has a partly filled d or f shell, its levels are less sure, since its starting structures and spins come from semilocal functionals, and a hybrid too can misplace such a shell."]}, "run_times": ["HSE06 single point, with a search for lower states, in our DFT code (48 atoms): 194 s on 8 vCPUs (Intel Xeon).", "HSE06 relaxation, with a search for lower states, in our DFT code, 6 runs (48 to 49 atoms): 132 to 661 s each on 8 vCPUs (AMD EPYC, Intel Xeon).", "HSE06 band edges of the host in our DFT code, 2 runs (8 atoms): 10 to 18 s each on 16 vCPUs (Intel Xeon).", "HSE06 relaxation of the host's own cell in our DFT code (8 atoms): 12 s on 8 vCPUs (Intel Xeon).", "DD-RSH-CAM single point, with a search for lower states, in our DFT code (48 atoms): 481 s on 8 vCPUs (Intel Xeon).", "DD-RSH-CAM relaxation, with a search for lower states, in our DFT code, 6 runs (48 to 49 atoms): 150 to 442 s each on 8 vCPUs (AMD EPYC, Intel Xeon).", "DD-RSH-CAM band edges of the host in our DFT code, 2 runs (8 atoms): 21 to 41 s each on 16 vCPUs (Intel Xeon).", "DD-RSH-CAM relaxation of the host's own cell in our DFT code (8 atoms): 22 s on 8 vCPUs (Intel Xeon).", "HSE06 single point of a reference in our DFT code (1 atoms): 9 s on 8 vCPUs (AMD EPYC).", "r²SCAN+rVV10 single point, with a search for lower states, in our DFT code, 2 runs (48 to 49 atoms): 47 to 85 s each on 8 vCPUs (AMD EPYC, Intel Xeon).", "r²SCAN+rVV10 single point of a reference in our DFT code (1 atoms): 4 s on 8 vCPUs (AMD EPYC)."]}